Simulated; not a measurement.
{"compound": "Zr(C12H26N2O2)(OiPr)2", "formula": "C18H40N2O4Zr", "g_per_mol": 439.8, "ligands_with_charges_guessed_from_their_bond_lengths": {"C12H26N2O2": "CN(CCN(C)CC(C)(C)[O-])CC(C)(C)[O-], bound by 2 N and 2 O in the start", "OiPr": "CC(C)[O-], bound by 1 O in the start"}, "crystal": "This packing is hypothetical. The start is the measured structure of Ti(C12H26N2O2)(OiPr)2 (at 130 K, Kim et al., 2012, doi:10.1039/c2dt31357j; COD 7020358), with its Ti replaced by Zr. A real crystal of the compound, if there is one, may pack or join in another way, which would probably make it less volatile. As it's used here, it's in P-1 and is made of molecules, with 2 C18H40N2O4Zr in a primitive cell.", "method": "Plane-wave PAW DFT in VASP 6.6.1, at 520 eV, without spin–orbit coupling. rev-vdW-DF2 relaxed the crystal, with its cell and in its starting symmetry unless a mode at Γ proved clearly unstable, and the free molecule. r²SCAN-D4, r²SCAN+rVV10 and, in all but the dearest crystals, PBE0-D4 are single points on those structures. The compound is taken to stay this crystal and to evaporate whole: melting, other crystal forms, the loss of a ligand and decomposition weren't calculated, so a value doesn't show that it can be sublimed. Each molecule is in a cube that keeps it over 9 Å from its images, with a dipole correction. The crystal's k-mesh is 2×2×1 for its energies, in a primitive cell of 9.2×9.2×15.1 Å, and repeats over at least 10.5 Å for its relaxation. PBE0's exact exchange is cut off at 7 Å in both phases. No larger or smaller molecule was tried in the vapour. Its vibrations weren't calculated, so it has no vapour pressure, and the crystal's stability is untested.", "known_errors": ["In a check against measurements, rev-vdW-DF2 met our marks for enthalpies and temperatures, but missed our mark for changes between like compounds. They're mostly halides, carbonyls, cyclopentadienyls and β-diketonates, with no amide or alkoxide. Some vibrations, single points and gases' shapes were redone after its first scores.", "On 69 measured crystals the enthalpy's mean error was 13% in rev-vdW-DF2, 13% in r²SCAN-D4, 19% in r²SCAN+rVV10 and 11% in PBE0-D4, with biases of +8%, +3%, +17% and +3%. Part of that is the measurements', as two of one compound differ by 13% on average, in the 39 that have several. In rev-vdW-DF2 the change between 92 like pairs was off by 14 kJ/mol (81% of its mean size), with the right sign in 40 of the 53 changes of 10 kJ/mol or more.", "On 29, the kelvins at which a measured pressure is reached were off by 8%, 12%, 8% and 12%, in that order of methods, and the pressures by a mean 1.0, 1.6, 1.0 and 1.7 powers of ten. For the 16 metal-organics, hypothetical packings included, log10 of the calculated pressure over the measured one averaged +1.2, +1.9, +0.1 and +2.4, and 9 M(acac)3's entropies of sublimation were 12 to 20% too high, which r²SCAN+rVV10's high enthalpies offset.", "Hypothetical packings were off by 24% in 25 enthalpies and 15% in 6 temperatures, in rev-vdW-DF2. The worst temperature, ZrBr4's, was off by -44%.", "A second DFT program, our DFT code, repeated 44 early crystals' static energies on the same structures. It differed by a mean 1.5% in r²SCAN+rVV10, but was always lower in rev-vdW-DF2: by 4 to 7% for compounds with carbon, and by up to 18% for halides.", "In small crystals, 680 eV (six tested) or finer grids (five) moved the static energies by 0.6% at most. Another 3 Å on the least vacuum and the mesh's least repeat (eleven) moved them by up to 0.3%, or 2% in SbI3. A larger cell for the vibrations moved six crystals' entropies by up to 1.6%, and their lowest optical modes by up to 7%, but in 39 whose first cell had forces of over 0.04 eV/Å it moved the entropy by up to 6%, and in 17 of those a low mode by 10 to 58%. ", "For a random 30 early molecules of over 35 atoms, a longer search of the gas's shapes, from another seed, gained at most 0.6 kJ/mol (0.3% of the static energy). "], "spin": {"net_unpaired_electrons": "0", "about": "No other spin of the crystal's own molecule was calculated."}, "sublimation": [{"change": "Zr(C12H26N2O2)(OiPr)2, crystal → Zr(C12H26N2O2)(OiPr)2, gas", "static_energy_kJ_per_mol": {"rev-vdW-DF2": 121.4, "r²SCAN-D4": 107.0, "r²SCAN+rVV10": 127.1, "PBE0-D4": 99.1, "range": "28.0 kJ/mol, 25% of their mean size"}, "enthalpy_at_298_K_kJ_per_mol_guessed_as_2RT_less": {"rev-vdW-DF2": 116.4, "r²SCAN-D4": 102.0, "r²SCAN+rVV10": 122.2, "PBE0-D4": 94.2, "range": "28.0 kJ/mol, 26% of their mean size"}}], "parts_of_the_first_static_energy_kJ_per_mol": {"parting_the_rigid_molecules_in_rev-vdW-DF2": 128.4, "their_relaxing_in_the_gas_in_rev-vdW-DF2": -7.0, "the_D4_term_of_r²SCAN-D4": 74.3, "the_D4_term_of_PBE0-D4": 114.1}, "in_rev-vdW-DF2": {"mean_bonds_Å": {"relaxed_crystal": {"Zr–O": 2.022, "Zr–N": 2.468}, "gas": {"Zr–O": 2.013, "Zr–N": 2.484}}, "crystal": {"density_g_per_cm3": 1.278, "short_contacts_between_molecules_Å": {"H···H": 2.2, "C···H": 2.87, "C···C": 3.59}, "space_group": "P-1", "hall_symbol": "-P 1", "cell_Å_and_degrees": [9.223, 9.25, 15.06, 105.024, 96.681, 109.242], "fractional_sites": "Zr 0.7309 0.4676 0.2635; O 0.7518 0.6522 0.3736; O 0.5199 0.3915 0.1786; O 0.8368 0.5820 0.1741; O 0.6841 0.3028 0.3349; N 0.0170 0.5360 0.3031; N 0.7758 0.2254 0.1766; C 0.8185 0.8383 0.5312; C 0.5356 0.6615 0.4478; C 0.4456 0.5999 0.1425; C 0.3070 0.3049 0.0434; C 0.9737 0.8691 0.2224; C 0.0693 0.6864 0.1145; C 0.7094 0.0638 0.3601; C 0.4504 0.0609 0.2896; C 0.7071 0.6758 0.4618; C 0.4617 0.4375 0.1032; C 0.9893 0.7040 0.1986; C 0.6285 0.1328 0.2961; C 0.0732 0.5478 0.4015; C 0.7568 0.2052 0.0749; C 0.0845 0.6957 0.2893; C 0.6546 0.0890 0.1929; C 0.0560 0.4123 0.2365; C 0.9369 0.2431 0.2184; H 0.9419 0.8488 0.5356; H 0.7939 0.8523 0.6022; H 0.8058 0.9383 0.5083; H 0.5221 0.7570 0.4202; H 0.4949 0.6722 0.5144; H 0.4597 0.5433 0.3962; H 0.3670 0.5917 0.1924; H 0.3969 0.6374 0.0858; H 0.5619 0.6933 0.1806; H 0.3239 0.1901 0.0169; H 0.2169 0.2861 0.0861; H 0.2636 0.3365 0.9825; H 0.9055 0.8764 0.1598; H 0.9113 0.8833 0.2802; H 0.0899 0.9689 0.2437; H 0.0823 0.5694 0.0906; H 0.1871 0.7824 0.1316; H 0.9965 0.6970 0.0549; H 0.8384 0.1141 0.3706; H 0.6808 0.0955 0.4299; H 0.6694 0.9312 0.3317; H 0.4259 0.0803 0.3606; H 0.3909 0.1195 0.2510; H 0.4024 0.9298 0.2521; H 0.7167 0.5786 0.4897; H 0.5495 0.4532 0.0584; H 0.0212 0.4292 0.4113; H 0.0343 0.6330 0.4486; H 0.2031 0.5900 0.4209; H 0.8393 0.3126 0.0643; H 0.6367 0.1939 0.0464; H 0.7768 0.0965 0.0361; H 0.2112 0.7268 0.2886; H 0.0759 0.7843 0.3514; H 0.6832 0.9790 0.1744; H 0.5442 0.0639 0.1440; H 0.1758 0.4189 0.2639; H 0.0574 0.4400 0.1701; H 0.9736 0.1541 0.1715; H 0.9339 0.2154 0.2849"}, "gas": {"Zr(C12H26N2O2)(OiPr)2": {"search": "The learned potential OrbMol-v2 relaxed 48 shaken starts, with any groups turned, and no other isomer tried. DFT relaxed the shape that it has in the crystal's start, and the potential's lowest. The second ended lower, by 0.6 kJ/mol.", "ligand_atoms_at_bonding_distance": "Zr has 2 N and 4 O", "dipole_D": 3.67, "structure_Å": "Zr -0.120 0.158 -0.191; O -1.980 0.270 -0.834; O 1.093 0.987 -1.488; O -0.090 1.686 1.186; O 0.143 -1.833 -0.666; N -0.890 -0.634 2.030; N 1.892 -0.766 0.944; C -2.384 -0.013 -3.191; C -3.621 -1.379 -1.459; C 1.817 3.283 -1.514; C 1.520 1.948 -3.648; C -2.176 2.798 1.640; C -0.437 2.556 3.414; C 1.334 -3.925 -0.466; C 1.750 -2.374 -2.374; C -2.983 -0.030 -1.786; C 1.914 1.909 -2.173; C -1.069 1.881 2.186; C 1.397 -2.445 -0.879; C -1.684 -1.875 1.973; C 2.842 0.282 1.357; C -1.713 0.489 2.532; C 2.493 -1.647 -0.082; C 0.321 -0.817 2.864; C 1.420 -1.547 2.110; H -1.909 0.960 -3.392; H -3.158 -0.190 -3.955; H -1.614 -0.798 -3.277; H -4.088 -1.355 -0.462; H -2.849 -2.165 -1.469; H -4.400 -1.636 -2.195; H 0.786 3.664 -1.596; H 2.499 4.000 -1.996; H 2.064 3.218 -0.444; H 1.583 0.944 -4.092; H 0.482 2.305 -3.746; H 2.179 2.626 -4.214; H -1.756 3.789 1.412; H -2.587 2.366 0.715; H -2.993 2.922 2.371; H 0.363 1.949 3.863; H -1.192 2.752 4.194; H 0.003 3.516 3.106; H 1.087 -4.055 0.598; H 0.550 -4.425 -1.055; H 2.293 -4.435 -0.657; H 1.015 -2.950 -2.956; H 1.721 -1.326 -2.708; H 2.755 -2.785 -2.573; H -3.761 0.760 -1.721; H 2.967 1.553 -2.102; H -1.088 -2.677 1.518; H -2.558 -1.708 1.330; H -2.022 -2.181 2.982; H 2.352 0.972 2.057; H 3.142 0.861 0.474; H 3.744 -0.155 1.831; H -1.893 0.382 3.623; H -2.686 0.409 2.024; H 3.240 -2.327 0.377; H 3.030 -0.985 -0.780; H 0.065 -1.372 3.791; H 0.677 0.175 3.159; H 2.266 -1.767 2.794; H 1.039 -2.505 1.741"}}}, "run_times": ["r²SCAN single point on a molecule, to choose its spin, in VASP (65 atoms): 101 s on 16 vCPUs (AMD EPYC).", "rev-vdW-DF2 relaxation of a crystal and its cell in VASP (130 atoms): 1,558 s on 16 vCPUs (AMD EPYC).", "single points on a crystal, up to r²SCAN+rVV10, in VASP (130 atoms): 514 s on 16 vCPUs (AMD EPYC).", "single points on a crystal, up to PBE0, in VASP (130 atoms): 2,277 s on 16 vCPUs (AMD EPYC).", "rev-vdW-DF2 single point on a molecule in its crystal's shape, in VASP (65 atoms): 152 s on 16 vCPUs (AMD EPYC).", "a search of a molecule's shapes, with the learned potential OrbMol-v2 (65 atoms): 521 s on 8 vCPUs (AMD EPYC).", "rev-vdW-DF2 relaxation of a molecule in VASP, 2 runs (65 atoms): 1,365 to 1,788 s each on 16 vCPUs (AMD EPYC).", "single points on a molecule, up to r²SCAN+rVV10, in VASP (65 atoms): 534 s on 16 vCPUs (Intel Xeon).", "single points on a molecule, up to PBE0, in VASP (65 atoms): 925 s on 16 vCPUs (AMD EPYC)."]}